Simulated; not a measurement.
{"material": "amorphous SiO₂/largely crystalline HfO₂ with an oxide layer of 50% Ca and 50% La, at 3.6×10¹⁴ cations/cm²", "family": "thinner and thicker dipole layers between amorphous silica and largely crystalline hafnia", "design": {"dopant": "Ca", "codopant": "La", "share": 50, "cations": 4}, "added_cations_1e14_per_cm2": {"Ca": 1.81, "La": 1.81}, "method": "Learned potentials made this structure. NEP89 quenched the two films, and PET-MAD relaxed them, and then, with every mass set to 25 u, melted the middle of the stack at 5000 K, held it at 3200 K for 4.5 ps, cooled it to 1400 K in 9 ps and then to 100 K, and relaxed it. r²SCAN at 500 eV (PAW, Γ point, dipole correction) then relaxed it for up to 12 steps, towards 0.12 eV/Å. Atoms tagged 0 stayed where the potentials put them, and those tagged 2 moved as one body. The undoped stacks' and crystalline oxides' values were calculated beforehand in the DFT code, with the same PAW files. A threshold shift is the vacuum step of a blank, which is the same stack with a layer of HfO₂, less this stack's. The blank's layer has as many cations as this one. What HSE06 adds to the blank is taken from a blank with eight. No cell was tested for whether bonds still join the silica to the hafnia.", "check_against_measurements": "At this dose the method failed its check. With La, Al and Y, mean shifts from the blank were 0.165 V off, where predicting no shift gives 0.166, though the three came out in the measured order. From the stack with no layer, which wasn't the check's zero, they were 0.05 V off. The measured values were interpolated or scaled from other doses, and the other elements and quantities are unchecked at this one. No measured shift was compared for Ca. Measured with La alone, in other stacks: −55 mV for each 10¹⁴/cm² (Suarez-Segovia et al., IEEE Electron Device Letters), and −0.35 V from a cap of unknown dose (Sato et al., VLSI Symposium 2008).", "limits": "There is no silicon channel, gate metal or fixed charge, and the layer was put at the interface by hand. The potentials have no explicit long-range electrostatics. PET-MAD's energies favour large dipoles more than r²SCAN's do, so it probably exaggerates differences between layers. The slab's free faces can set its gap. The melt's height is fixed by an assumed volume for each oxide, which the added thickness mostly repeats.", "note": "This is one small glass. Its step scatters from glass to glass by 0.6 to 1.2 V, depending on the layer, so only the mean of many is a prediction. A state's shares are as the DFT code divides it among the atoms, and another division would give other shares.", "zero_of_the_shifts": "The blank only adds HfO₂ to HfO₂, which should shift nothing, yet its vacuum step lies 0.21 ± 0.05 V from that of the stack with no layer, for an unknown cause. So the zero of these shifts is unsure by about that much, and those from the blank were mostly more negative than the measured ones.", "threshold_shift_of_all_cells_V": {"mean": -0.35, "standard_error": 0.078, "cells": 127, "mean_from_the_stack_with_no_layer": -0.136}, "r2SCAN": {"vacuum_step_hafnia_less_silica_eV": -1.626, "slab_gap_eV": 3.805, "highest_filled_state_shares": {"O": 0.95, "Si": 0.04, "Hf": 0.0, "Ca": 0.02, "La": 0.0}, "lowest_empty_state_shares": {"O": 0.4, "Si": 0.0, "Hf": 0.6, "Ca": 0.0, "La": 0.0}, "threshold_shift_V": 0.238, "largest_force_left_eV_per_angstrom": 0.112, "dopants": {"Ca": {"effective_coordination_number": 4.56, "oxygen_bond_angstrom": 2.276, "share_of_its_oxygens_on_Si": 0.5, "share_of_its_oxygens_on_Hf": 0.5}, "La": {"effective_coordination_number": 4.88, "oxygen_bond_angstrom": 2.436, "share_of_its_oxygens_on_Si": 0.91, "share_of_its_oxygens_on_Hf": 0.36}}, "Si_O_Si_bridges": 41, "oxygens_on_one_Si": 14, "O_O_bonds": 0}, "structure_from_the_learned_potentials": {"cell_angstrom": [10.5, 10.5, 28.0], "elements": "O O Si O Si O O O O O Si Si O O O O O O O Si O O Si O O O O O Si O O O O Si O Si O Si O O Si O O O Si O O O Si O Si Si Si Si Si O O O O O O O O O Si Si Si Si O Si O Si O O O Hf O O O O O O O Hf Hf O O O O O Hf Hf O O O O O O Hf Hf O O Hf O Hf O O Hf Hf O Hf Hf O O Hf O Hf O O Hf O O O O O O Hf O Hf O O Hf O O O Hf O Hf Hf O O Hf Hf O O Ca O O O La La Ca O", "tags": "111011001000011111000100110010101011101010011011010000000011000001111111212212121112222111212211112111111221122112221222212122221122111211222112111111111", "positions_angstrom": [[4.696, 0.412, 14.748], [10.376, 4.531, 9.89], [2.32, 0.54, 9.611], [2.556, 7.418, 8.851], [10.485, 0.566, 13.966], [5.079, 10.439, 12.33], [2.048, 0.667, 8.024], [3.734, 3.728, 6.09], [1.723, 9.59, 9.992], [0.396, 8.59, 7.806], [4.088, 7.032, 8.501], [5.14, 9.681, 6.972], [4.251, 5.845, 7.413], [5.603, 0.494, 17.296], [3.893, 0.604, 10.091], [7.706, 6.424, 14.768], [0.355, 7.525, 10.313], [0.174, 3.281, 12.16], [7.866, 5.01, 7.702], [4.957, 4.532, 6.775], [5.914, 10.472, 8.173], [8.26, 10.456, 9.39], [1.022, 4.642, 8.664], [4.654, 8.32, 7.711], [6.463, 1.416, 10.621], [6.062, 9.285, 10.302], [7.579, 8.41, 8.002], [7.849, 2.363, 8.441], [0.18, 1.878, 11.338], [9.134, 9.117, 5.93], [0.536, 0.746, 12.443], [1.551, 3.405, 7.752], [7.175, 4.143, 10.069], [1.189, 8.236, 9.155], [4.515, 8.334, 13.768], [10.27, 4.781, 11.553], [3.474, 6.817, 11.929], [7.139, 3.821, 8.521], [3.903, 4.344, 11.605], [9.204, 5.132, 5.558], [3.462, 5.596, 10.7], [6.347, 9.361, 5.896], [3.873, 10.435, 6.299], [2.332, 5.057, 9.636], [5.332, 0.202, 10.779], [7.524, 7.031, 5.815], [6.285, 6.464, 12.602], [1.414, 1.723, 10.29], [2.306, 0.413, 6.44], [4.952, 2.812, 13.438], [7.704, 5.474, 6.153], [7.001, 9.549, 8.996], [0.225, 5.644, 5.946], [2.143, 3.384, 6.21], [7.676, 8.526, 6.377], [5.615, 3.677, 7.992], [6.231, 4.824, 5.746], [2.024, 1.841, 5.707], [4.665, 6.334, 9.836], [9.182, 1.832, 10.752], [0.423, 7.21, 5.49], [0.58, 5.734, 7.54], [1.295, 9.807, 5.775], [1.266, 4.502, 5.382], [0.193, 8.676, 6.215], [4.705, 6.85, 13.093], [7.926, 6.5, 13.166], [7.929, 1.494, 9.802], [8.794, 5.334, 12.272], [5.326, 9.769, 13.781], [0.684, 1.573, 15.021], [5.153, 2.016, 14.811], [9.178, 6.783, 20.784], [3.947, 5.504, 18.972], [7.428, 9.535, 22.557], [5.681, 8.246, 22.178], [4.116, 3.028, 18.459], [2.182, 4.263, 20.594], [3.849, 8.262, 18.18], [3.932, 1.853, 22.616], [9.441, 2.53, 17.437], [5.951, 8.125, 16.637], [6.602, 2.155, 15.526], [9.184, 3.004, 22.182], [0.43, 0.419, 21.083], [5.686, 4.254, 20.597], [0.434, 1.853, 22.611], [6.813, 9.431, 14.22], [0.348, 0.122, 18.868], [7.577, 0.142, 18.875], [9.179, 8.247, 22.176], [9.157, 9.24, 18.357], [3.925, 9.537, 22.552], [7.429, 7.095, 22.604], [0.601, 8.088, 18.058], [2.207, 0.029, 16.934], [0.805, 6.876, 14.806], [7.45, 5.481, 18.917], [7.43, 5.664, 21.078], [8.699, 9.106, 14.663], [7.508, 8.095, 18.56], [7.177, 2.991, 18.373], [5.704, 9.23, 18.335], [1.782, 2.544, 17.666], [2.208, 9.285, 18.536], [3.927, 7.097, 22.604], [3.93, 4.292, 22.549], [2.322, 4.339, 18.454], [0.432, 1.227, 17.003], [0.426, 9.538, 22.548], [3.928, 5.666, 21.078], [7.387, 6.713, 16.85], [5.838, 5.379, 16.824], [7.434, 1.851, 22.618], [3.931, 0.419, 21.09], [0.432, 4.294, 22.545], [5.65, 4.351, 18.494], [5.684, 9.505, 20.599], [2.181, 6.785, 20.78], [5.684, 3.001, 22.184], [2.183, 1.533, 20.795], [9.081, 0.058, 16.738], [5.68, 6.779, 20.787], [9.06, 8.053, 16.463], [2.178, 9.509, 20.594], [9.182, 4.258, 20.594], [2.183, 3.005, 22.18], [5.683, 1.53, 20.802], [3.702, 1.41, 17.366], [8.88, 0.544, 14.039], [9.181, 1.533, 20.798], [7.432, 0.416, 21.091], [1.0, 5.572, 12.233], [0.412, 5.066, 18.92], [8.835, 7.864, 12.998], [2.179, 8.249, 22.173], [2.101, 5.531, 16.859], [7.502, 1.433, 17.175], [0.429, 5.668, 21.072], [7.435, 4.291, 22.552], [9.174, 9.508, 20.597], [9.044, 4.204, 18.478], [0.337, 6.598, 16.612], [0.43, 7.098, 22.6], [0.267, 9.485, 14.309], [6.165, 3.893, 11.854], [3.792, 0.195, 19.035], [4.193, 5.799, 14.219], [3.914, 2.622, 15.714], [0.919, 7.836, 12.564], [2.863, 4.045, 13.673], [4.094, 6.767, 16.396], [9.182, 5.433, 16.904]]}, "structure_after_r2SCAN": {"cell_angstrom": [10.5, 10.5, 28.0], "elements": "O O Si O Si O O O O O Si Si O O O O O O O Si O O Si O O O O O Si O O O O Si O Si O Si O O Si O O O Si O O O Si O Si Si Si Si Si O O O O O O O O O Si Si Si Si O Si O Si O O O Hf O O O O O O O Hf Hf O O O O O Hf Hf O O O O O O Hf Hf O O Hf O Hf O O Hf Hf O Hf Hf O O Hf O Hf O O Hf O O O O O O Hf O Hf O O Hf O O O Hf O Hf Hf O O Hf Hf O O Ca O O O La La Ca O", "tags": "111011001000011111000100110010101011101010011011010000000011000001111111212212121112222111212211112111111221122112221222212122221122111211222112111111111", "positions_angstrom": [[4.352, 0.191, 14.679], [10.362, 4.429, 9.847], [2.344, 0.508, 9.605], [2.556, 7.418, 8.851], [10.291, 0.348, 13.758], [5.192, 10.345, 12.376], [2.048, 0.667, 8.024], [3.734, 3.728, 6.09], [1.726, 9.573, 9.986], [0.396, 8.59, 7.806], [4.088, 7.032, 8.501], [5.14, 9.681, 6.972], [4.251, 5.845, 7.413], [5.436, -0.085, 17.037], [3.9, 0.54, 10.146], [7.524, 5.856, 14.561], [0.346, 7.494, 10.285], [0.204, 3.154, 12.143], [7.866, 5.01, 7.702], [4.957, 4.532, 6.775], [5.914, 10.472, 8.173], [8.253, 10.456, 9.4], [1.022, 4.642, 8.664], [4.654, 8.32, 7.711], [6.448, 1.382, 10.63], [6.068, 9.246, 10.293], [7.579, 8.41, 8.002], [7.849, 2.363, 8.441], [0.17, 1.783, 11.268], [9.134, 9.117, 5.93], [0.41, 0.54, 12.272], [1.551, 3.405, 7.752], [7.154, 4.1, 10.076], [1.189, 8.236, 9.155], [4.441, 8.165, 13.629], [10.222, 4.635, 11.497], [3.372, 6.722, 11.843], [7.139, 3.821, 8.521], [3.871, 4.258, 11.499], [9.204, 5.132, 5.558], [3.46, 5.534, 10.632], [6.347, 9.361, 5.896], [3.873, 10.435, 6.299], [2.306, 5.059, 9.602], [5.346, 0.141, 10.816], [7.524, 7.031, 5.815], [6.148, 6.27, 12.462], [1.457, 1.7, 10.287], [2.306, 0.413, 6.44], [4.722, 2.548, 13.24], [7.704, 5.474, 6.153], [7.001, 9.549, 8.996], [0.225, 5.644, 5.946], [2.143, 3.384, 6.21], [7.676, 8.526, 6.377], [5.615, 3.677, 7.992], [6.231, 4.824, 5.746], [2.024, 1.841, 5.707], [4.671, 6.308, 9.816], [9.175, 1.859, 10.706], [0.423, 7.21, 5.49], [0.58, 5.734, 7.54], [1.295, 9.807, 5.775], [1.266, 4.502, 5.382], [0.193, 8.676, 6.215], [4.601, 6.664, 12.998], [7.784, 6.208, 13.019], [7.909, 1.495, 9.792], [8.743, 5.122, 12.151], [5.204, 9.587, 13.8], [0.492, 1.326, 14.827], [4.866, 1.817, 14.636], [8.981, 6.206, 20.47], [3.758, 4.927, 18.632], [7.231, 8.959, 22.244], [5.484, 7.67, 21.864], [3.954, 2.427, 18.125], [1.986, 3.686, 20.281], [3.65, 7.729, 17.969], [3.735, 1.276, 22.303], [9.237, 1.987, 17.159], [5.729, 7.53, 16.41], [6.294, 1.838, 15.399], [8.988, 2.428, 21.869], [0.233, -0.158, 20.77], [5.489, 3.678, 20.284], [0.237, 1.276, 22.298], [6.627, 9.302, 14.452], [0.156, -0.43, 18.573], [7.398, -0.406, 18.582], [8.982, 7.671, 21.863], [8.962, 8.686, 18.085], [3.729, 8.961, 22.238], [7.233, 6.519, 22.291], [0.408, 7.534, 17.841], [2.005, -0.521, 16.585], [0.733, 6.617, 14.68], [7.258, 4.92, 18.616], [7.233, 5.087, 20.764], [8.549, 8.874, 14.562], [7.322, 7.543, 18.312], [7.012, 2.417, 18.146], [5.527, 8.664, 18.064], [1.6, 1.937, 17.465], [2.014, 8.776, 18.224], [3.73, 6.521, 22.29], [3.733, 3.716, 22.236], [2.139, 3.744, 18.14], [0.248, 0.717, 16.739], [0.229, 8.962, 22.235], [3.732, 5.09, 20.764], [7.195, 6.146, 16.584], [5.67, 4.793, 16.541], [7.237, 1.274, 22.305], [3.734, -0.158, 20.776], [0.235, 3.717, 22.232], [5.462, 3.74, 18.184], [5.487, 8.929, 20.286], [1.984, 6.209, 20.466], [5.488, 2.425, 21.871], [1.986, 0.957, 20.482], [8.882, -0.458, 16.457], [5.483, 6.203, 20.474], [8.868, 7.554, 16.214], [1.981, 8.932, 20.28], [8.986, 3.682, 20.281], [1.986, 2.428, 21.866], [5.486, 0.954, 20.489], [3.534, 0.828, 16.963], [8.688, 0.306, 13.809], [8.984, 0.957, 20.485], [7.235, -0.16, 20.777], [0.943, 5.435, 12.166], [0.231, 4.519, 18.617], [8.602, 7.618, 12.949], [1.982, 7.673, 21.86], [1.868, 4.912, 16.528], [7.29, 0.911, 16.901], [0.232, 5.092, 20.759], [7.238, 3.715, 22.239], [8.977, 8.932, 20.284], [8.858, 3.664, 18.174], [0.159, 6.091, 16.39], [0.234, 6.521, 22.286], [0.092, 9.285, 14.169], [6.036, 3.655, 11.782], [3.551, -0.301, 18.702], [4.043, 5.61, 14.083], [3.611, 2.392, 15.514], [0.92, 7.692, 12.51], [2.643, 3.846, 13.508], [3.886, 6.162, 16.317], [9.004, 4.905, 16.621]]}, "run_times": ["melt and quench of 2 cells with the learned potential PET-MAD, 64 runs (153 atoms): 2,078 to 5,791 s each on 4 vCPUs (AMD EPYC, Intel Xeon).", "r²SCAN relaxation, 127 runs (153 atoms): 92 to 796 s each on 16 vCPUs (AMD EPYC, Intel Xeon).", "HSE06 single point, 4 runs (153 atoms): 467 to 1,190 s each on 16 vCPUs (AMD EPYC, Intel Xeon)."]}